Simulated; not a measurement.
{"formula": "Y6SeO12", "space_group": "R-3", "property": "band gap under pressure", "method": {"name": "r²SCAN, from cells of slightly less and more volume with the shape and atoms relaxed, at 0 K", "program": "dft", "known_error": "In our tests of r²SCAN on nine mostly stiff crystals without moments, the gap's dE/d ln V was on average 1.0 eV from the measured one and its dE/dP 7 meV per GPa, though a soft crystal's error per GPa can be many times that."}, "notes": ["The remaining notes are on the crystal's structure and ground state.", "The gap in r²SCAN is typically 20 to 30% too narrow, by our tests."], "values": {"gap_slope_with_pressure_meV_per_GPa": 13.7, "gap_slope_with_log_volume_eV": -2.14, "least_direct_gap_slope_with_log_volume_eV": -2.45, "hydrostatic_bulk_modulus_GPa": 156}, "structure": {"cell": {"a": 9.664, "c": 9.29}, "sites": [["Y", "18f", 0.045, 0.2554, 0.6456], ["Se", "3a", 0, 0, 0], ["O", "18f", 0.0337, 0.2266, 0.4033], ["O", "18f", 0.0436, 0.1772, 0.8925]], "relaxed_in": "r²SCAN", "starting_structure": "a guess, made by putting other elements into another crystal's structure, and relaxing or resizing it with learned potentials"}, "ground_state": {"method": "r²SCAN", "program": "dft", "energy_above_hull_meV_per_atom": 8, "band_gap_eV": 2.76, "magnetic_order": "none"}, "notes_on_the_results": {"notes": ["With 2% less and more volume (steps of 0.02 in ln V), and the shape and atoms relaxed, the pressure changes by +3.25 and −2.98 GPa, which is a bulk modulus of 156 GPa. Each 1% of volume changes a by 0.31% and c by 0.38%.", "The r²SCAN gap changes by +43 meV when squeezed and by −43 meV when stretched, so dE/d ln V is −2.14 eV and dE/dP is 13.7 meV per GPa.", "The least direct gap changes by +49 meV when squeezed and by −49 meV when stretched, so its dE/d ln V is −2.45 eV and its dE/dP is 15.7 meV per GPa."]}, "run_times": {"this_property": ["r²SCAN relaxation in a fixed cell, 5 runs (19 atoms, 160 k-points): from 11 s (3 steps) to 20 s (5 steps) on 16 vCPUs (AMD EPYC), summing to 72 s.", "r²SCAN single point with band energies, 3 runs (19 atoms, 54 k-points, bands at 41 k-points): 7 to 9 s each on 16 vCPUs (AMD EPYC), summing to 23 s.", "Together these used 25 vCPU-minutes."]}}